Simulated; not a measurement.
{"formula": "BeTe", "space_group": "F-43m", "property": "relaxed structure and ground state", "method": {"name": "r²SCAN", "program": "VASP 6.6.1", "in_general": "The crystal is relaxed with density functional theory in VASP, a plane-wave PAW code, using r²SCAN, a meta-GGA functional, with spin. DFT starts from a learned potential's guess (PET-MAD or PET-OMat) where that lies near the starting structure, and from the starting structure too where the guess goes far. A few collinear magnetic orders are tried wherever a moment survives, and the relaxation keeps the starting symmetry unless such an order lowers it. All this is at 0 K, for perfectly ordered crystals, without zero-point energy, spin–orbit coupling, a Hubbard U or long-range dispersion forces. VASP gives the energies, forces and stresses, and our own optimiser moves the atoms and the cell, with the stress corrected for the finite cutoff.", "caveats": ["Spin–orbit coupling, which is left out, may narrow this gap. In our tests on 257 tellurides, pooled over methods from PBE and r²SCAN to hybrids and G₀W₀, it took 0.2 eV off the gap in the median, and up to 0.6."]}, "structure": {"cell": {"a": 5.667}, "sites": [["Be", "4a", 0, 0, 0], ["Te", "4c", 0.25, 0.25, 0.25]], "relaxed_in": "r²SCAN", "starting_structure": "a calculated one from the Materials Project", "before_relaxation": {"space_group": "F-43m", "cell": {"a": 5.663}, "sites": [["Be", "4a", 0, 0, 0], ["Te", "4c", 0.25, 0.25, 0.25]]}}, "values": {"volume_Å3_per_atom": 22.75, "density_g_per_cm3": 4.99, "formation_energy_eV_per_atom": -0.465, "cohesive_energy_eV_per_atom": 3.5, "band_gap_eV": 2.38, "least_direct_gap_eV": 4.03, "magnetic_order": "none"}, "notes_on_the_results": {"notes": ["Relaxed BeTe: space group F-43m, 2 atoms in the primitive cell, 22.75 Å³ per atom, 4.99 g/cm³", "Neighbours: Be has 4 Te at 2.45 Å [BeTe₄ tetrahedron]. Te has 4 Be at 2.45 Å.", "Formation energy: −0.465 eV per atom, from hcp Be (space group P6_3/mmc) and trigonal Te (space group P3_121).", "Magnetism: no moments survive from a start with parallel spins.", "Band gap (r²SCAN): 2.38 eV, indirect, from Γ to X. The least direct gap is 4.03 eV, at Γ. Spin–orbit coupling, which is left out, may narrow this gap. In our tests on 257 tellurides, pooled over methods from PBE and r²SCAN to hybrids and G₀W₀, it took 0.2 eV off the gap in the median, and up to 0.6."]}, "run_times": {"this_calculation": ["VASP, r²SCAN single point, 2 runs (2 atoms): 13 s (5×5×5 k-mesh, spin-polarised, light settings) and 13 s (432 k-points) on 4 vCPUs (AMD EPYC).", "The learned potential PET-OMat, finite-difference Hessian to precondition DFT's relaxation (2 atoms): 8 s on 4 vCPUs (AMD EPYC).", "VASP, r²SCAN relaxation (2 atoms, 5×5×5 k-mesh, 3 steps): 26 s on 4 vCPUs (AMD EPYC).", "VASP, r²SCAN single point with band energies (2 atoms, 6×6×6 k-mesh, bands at 56 k-points): 21 s on 4 vCPUs (AMD EPYC).", "Together these used 5.4 vCPU-minutes."]}}